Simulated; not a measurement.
{"formula": "Zr3O3N2", "space_group": "Cmcm", "property": "point defect", "of": {"defect": "Al on Zr's site", "site": ["Zr", "4c", 0, 0.1909, 0.25]}, "method": {"name": "r²SCAN supercell at one k-point, searched from several starting structures in PBEsol, corrected for its size, and set against HSE06's band edges", "program": "VASP 6.6.1, with our DFT code for the band edges and the permittivity, and pydefect 0.10.1 for the correction", "known_error": "Twenty-four acceptors' levels were 0.26 eV from measured ones on average, and mostly too deep, and localised holes were up to 0.8 eV too deep; formation energies were 0.5 eV off for Schottky and Frenkel pairs, nearly all in halides, and a like calculation of neutral oxygen vacancies was 0.8 eV off."}, "notes": ["Charges from +1 to −1 were calculated, in a supercell of 80 atoms whose images lie 10.6 Å apart. There, at one mean-value k-point, away from Γ, VASP relaxed nine defect structures with PBEsol, and then, with r²SCAN, the best at each charge that the defect held. A relaxation stops, often at its first step in the second functional, once it is predicted to gain under 4 meV more in the first or 8 meV in the second, and that gain is counted. One that runs out of steps may have up to 50 meV left. The size correction (after Kumagai and Oba) uses a static permittivity of 13 to 25 by axis. Of two sites it is on the one that is lowest at a charge of −1, by 0.07 eV in PBEsol. Its other charges were started only there, and on another site its levels may differ.", "N₂ and O₂ are taken as no richer than at 1000 K and 1 bar, and all else is at 0 K.", "The remaining notes are on the crystal's structure and ground state.", "The gap in r²SCAN is typically 20 to 30% too narrow, by our tests."], "caution": "Some of these results are doubtful; see the notes after them.", "values": {"host_band_gap_eV": 4.08, "stable_charges": [0, -1], "further_charges_may_be_stable": true, "transition_levels": [{"charges": "0/-1", "above_valence_band_eV": 0.66, "below_conduction_band_eV": 3.42, "kind": "hole localised at the defect"}], "formation_energy_with_fermi_level_at_valence_band_top_eV": {"0": 3.76, "-1": 4.42}, "formation_energy_with_fermi_level_in_mid_gap_eV": 2.38, "growth_for_these_energies": {"favours_the_defect": "most", "chemical_potentials_from_elements_at_0_K_eV": {"Al": -2.23, "Zr": -2.9}, "in_equilibrium_with": ["the phases into which the crystal would decompose, in its place", "N₂ gas at 1000 K and 1 bar", "solid ZrO₂ from the Materials Project", "solid Zr₂ON₂ from the Materials Project", "solid AlN from the Materials Project"]}, "unpaired_electrons": {"0": 1, "-1": 0}, "capture_of_a_carrier": {"charge_before": 0, "captures": "electron", "zero_phonon_line_eV": 3.42, "relaxation_energy_eV": 0.83, "mean_phonon_energy_meV": 64, "huang_rhys_factor": 12.9, "classical_barrier_to_nonradiative_capture_eV": 2.02, "emission_peak_if_radiative_eV": 2.59, "emission_width_at_300_K_eV": 0.59}}, "structure": {"cell": {"a": 4.048, "b": 10.643, "c": 10.646}, "sites": [["Zr", "4c", 0, 0.1909, 0.25], ["Zr", "8f", 0, 0.1434, 0.5577], ["O", "4c", 0, 0.753, 0.25], ["O", "8f", 0, 0.0436, 0.1156], ["N", "8f", 0, 0.2987, 0.0789]], "relaxed_in": "r²SCAN", "starting_structure": "a calculated one from the Materials Project"}, "ground_state": {"method": "r²SCAN", "program": "our DFT code", "energy_above_hull_meV_per_atom": 7, "magnetic_order": "none"}, "notes_on_the_results": {"notes": ["Aligned by the mean electrostatic potential, HSE06's valence-band top lies 0.53 eV below r²SCAN's, and its conduction-band bottom 0.30 eV above r²SCAN's, whose gap is 3.25 eV with the supercell's settings. Unless it is said below, a deep level stays put while those edges move, so its depth changes by that edge's shift.", "At the level (0/−1) the hole is localised on a single N (one with 1 Al and 3 Zr neighbours). Its energy is taken from the orbital that it empties, in the distorted cell with that orbital filled, since r²SCAN would spread it out, and moves with the valence-band top from r²SCAN to HSE06. It isn't known whether the defect can turn positive, since no starting structure put a second hole into the first one's distortion.", "At a charge of −1, it has 4 O at 1.98 to 2.11 Å and 2 N at 2.07 Å, where Zr had 4 O at 2.13 Å and 2 N at 2.15 Å. At a charge of 0 the defect has the localised hole. 49% of its orbital is on one N, with 18% on one O nearby. The N's bond to Al, of 2.07 Å, lengthens by 0.01 Å, and its 3 bonds to Zr, of 2.11 to 2.19 Å, lengthen by 0.07 Å.", "These energies put the crystal 7 meV per atom above its competing phases of other formulas, which is within the functional's error, so it is taken as level with them, which narrows the chemical potentials' range or fixes them.", "At a charge of 0 the defect can capture an electron from the conduction-band bottom, which frees 3.42 eV. The atoms then move, by 1.7 amu^½ Å in mass-weighted distance, and give 0.83 eV to phonons, so the emission peaks at 2.59 eV. Of that relaxation, 0.24 eV is the correction for the cell's size, mostly for the ions' polarisation beyond it. The motion and its forces are only those within the cell. By the forces that set off that motion, the phonons' mean energy is 64 meV, and so the Huang–Rhys factor is 13. That makes the band 0.54 eV wide at half its height in the cold, and 0.59 eV at 300 K. The two states' parabolas cross 2.0 eV up, which is the classical barrier to capture without light. Any error in HSE06's gap passes into these energies. Stiff modes rule the phonons' mean energy, so the Huang–Rhys factor is a lower bound. In our tests in GaN, this method's emission peaks were 0.15 to 0.9 eV too low.", "Whether the perfect crystal traps a hole as deeply isn't known.", "Only the nearest neighbours are listed, so longer bonds may be left out. HSE06 often makes so wide a gap too narrow, by a few tenths of an eV or, in the widest, by over 2 eV, so levels may lie further from one edge or both than is given, and one just inside the true gap may be missed. The edges' error also passes into the formation energies of charged states, and of those with a shallow or localised carrier.", "Another form of this crystal is 4 meV per atom lower, so this one may be unstable to a distortion that this supercell can't hold."]}, "run_times": {"this_property": ["Our DFT code, r²SCAN single point (16 atoms, 48 k-points): 5 s on 4 vCPUs (AMD EPYC 9R45).", "Our DFT code, HSE06 single point with band energies (16 atoms, 24 k-points, bands at 2 k-points): 43 s on 16 vCPUs (Intel Xeon).", "Our DFT code, r²SCAN single point with band energies (16 atoms, 96 k-points, bands at 4 k-points): 10 s on 4 vCPUs (AMD EPYC 9R45).", "Our DFT code, r²SCAN DFPT Γ-point phonons, permittivity and Born charges with their ground state (16 atoms, 48 k-points, further k-points of its own for the field's response): 45 s on 16 vCPUs (AMD EPYC).", "pydefect, finite-size charge corrections, 15 runs: 2 to 5 s each on 4 vCPUs, summing to 46 s.", "Its runs, timed or not, include those on the perfect crystal, and any on an element, but not those behind its hull of competing phases."]}}